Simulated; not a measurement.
{"series": "Selective deposition: a molecule's loss from a layer of OctPO₃H₂ [octylphosphonic acid] on each surface, by H₂ [hydrogen]", "what_changes": "the surface", "about": "These values are gathered from the members' own records, and the series may have further members that aren't given here. A pair of members is compared in the methods that have both. The methods disagree on it if two put it in opposite orders, each by more than any stated margin, and it's otherwise too close to tell if one is within that margin. Signs are counted likewise. A percentage is null where the mean size is within the margin. Agreement between methods doesn't show that they're right.", "quantities": [{"quantity": "the energy of the fastest reaction's top, from the reactants, in eV", "methods_and_checks": ["Each member is the first loss from one small, full layer, of a molecule from its better-held half (or of the nearest pairs, for a disulfide). A molecule's going back as it came is left out of the losses by heat. Which sorts were searched depends on what lies near those molecules, such as a proton of the face's, so a difference between members may be their packings' doing. A lower path, or another reaction altogether, may exist. Plane-wave PAW DFT on slabs in the DFT code. Learned potentials proposed the structures, r²SCAN+rVV10 converged them, and any other method is a single point on those. Energies have no zero-point terms. The fastest of the searched reactions is taken for each member, by transition-state theory at 250 °C and 10 Pa, so its sort can change along the series. No rate can exceed the gas's collisions with a site. A star marks what is bound to the surface, and an amorphous face is one small patch, whose sites may not be typical. A product can fall back until its by-product leaves, or until a further step uses it up, which is assumed to take a second. An H atom that splits off an arriving molecule on a metal is assumed not to return. This method's transition states missed our check against measurements: r²SCAN+rVV10 put 18 of 19, mostly of small molecules on silicon and metals, lower against the gas than experiments do, and was off by 0.38 eV on average (76% of their mean size, or 3.7 decades in a rate at 250 °C), and rev-vdW-DF2 by 0.30 eV (59%). A second check judged r²SCAN+rVV10's mean errors by pass marks that we fixed beforehand. Its measurements are mostly of small molecules, and its desorptions mostly of weakly bound ones, near 200 K. The 55 free-energy barriers to desorption from metals were 22% off, mostly too high, which passes, but is no better than guessing one value for all (rev-vdW-DF2 was 30% off, mostly too low, and misses). Without Au and Ag r²SCAN+rVV10's error is 32%, which would miss. The 31 on bare oxides and graphite were 18% off, which passes (rev-vdW-DF2 was 29% off, and misses). The 20 prefactors of desorption were 1.5 decades off, mostly too high, which only just passes, but is no better than guessing one value for all. The 16 free-energy barriers to a first reaction on metals were 26% off, mostly too low, which misses (rev-vdW-DF2 was 26% off, mostly too low, and misses). The 14 free-energy barriers to a layer's decomposition on metals were 51% off, mostly too high, which misses, and is no better than guessing one value for all (rev-vdW-DF2 was 50% off, and misses). The worst was four times too high, in a perfect layer that left its fragments no free site, and 3 more layers gave no value. The 10 chances that a precursor reacts at a collision were 4.2 decades off, too high in 8, which misses, and is no better than guessing one value for all (rev-vdW-DF2 was 4.0 decades off, too high in 8, and misses). About half of those references are our estimates from the dose that saturates a face, whereas the calculation is for its best site. The 12 chances that H₂ or CH₄ reacts at a collision with a metal were 1.6 decades off, too high in 12, which passes (rev-vdW-DF2 was 1.0 decades off, too high in 10, and passes). The 43 full layers' densities were 27% off, which misses. On metals the outcome was right for 42 of 43 molecules that react on heating, and 18 of 27 that leave whole, which misses. Another 5 of its slowest cases hadn't ended. No rate was checked for a precursor of Mo, Ru or Hf, on a native oxide, or for any precursor on a layer. These are calculated steps on ideal slabs, and no forecast of whether or where a film grows, even where the methods agree. A rule that we built on such steps called 22 of 50 published cases of selective deposition rightly (44%), where always saying “no selectivity” gets 25."], "members": [{"member": "amorphous SiO₂ with 4.1 OH per nm²", "note": "C₈H₁₈O₃P* + H₂ → OctPO₃H₂ + H*. In r²SCAN+rVV10 its products lie 1.05 eV above that top, which can matter more to its rate. The layer is crowded, in that its weakest molecule gains 0.4 eV less than a lone one in r²SCAN+rVV10. Any one molecule's loss can relieve that, so a fast loss may only thin the layer.", "r²SCAN+rVV10": 1.4, "rev-vdW-DF2": 1.18, "optB88-vdW": 1.26, "HSE06-D3(BJ)": 1.27, "ωB97M-V": 1.57}, {"member": "amorphous Si₃N₄ with 4.3 NH₂ and 4.3 NH per nm²", "note": "C₈H₁₈O₃P* + H₂ → OctPO₃H₂ + H*. In r²SCAN+rVV10 its products lie 0.64 eV above that top, which can matter more to its rate. The layer is crowded, in that its weakest molecule gains 0.5 eV less than a lone one in r²SCAN+rVV10. Any one molecule's loss can relieve that, so a fast loss may only thin the layer.", "r²SCAN+rVV10": 2.6, "rev-vdW-DF2": 2.45, "optB88-vdW": 2.49, "HSE06-D3(BJ)": 2.62, "ωB97M-V": 2.72}, {"member": "bare Cu(111)", "note": "C₈H₁₈O₃P* + H₂ → OctPO₃H₂ + H*. In r²SCAN+rVV10 its products lie 0.75 eV above that top, which can matter more to its rate. Its cell is the wider one. The layer is crowded, in that its weakest molecule gains 0.4 eV less than a lone one in r²SCAN+rVV10. Any one molecule's loss can relieve that, so a fast loss may only thin the layer. ", "r²SCAN+rVV10": 0.91, "rev-vdW-DF2": 0.96, "optB88-vdW": 1.04}, {"member": "bare Mo(110)", "note": "C₈H₁₈O₃P* + H₂ → OctPO₃H₂ + H*. In r²SCAN+rVV10 its products lie 0.59 eV above that top, which can matter more to its rate. Its cell is the wider one. The layer is crowded, in that its weakest molecule gains 1.6 eV less than a lone one in r²SCAN+rVV10. Any one molecule's loss can relieve that, so a fast loss may only thin the layer. ", "r²SCAN+rVV10": 1.09, "optB88-vdW": 1.25}, {"member": "bare TiN(100)", "note": "C₈H₁₈O₃P* + H₂ → OctPO₃H₂ + H*. Its saddle is very loose, or another motion's. In r²SCAN+rVV10 its products lie 3.02 eV above that top, which can matter more to its rate. Its cell is the wider one.", "r²SCAN+rVV10": 1.41, "rev-vdW-DF2": 1.54, "optB88-vdW": 1.58}, {"member": "bare W(110)", "note": "C₈H₁₈O₃P* + H₂ → OctPO₃H₂ + H*. In r²SCAN+rVV10 its products lie 2.00 eV above that top, which can matter more to its rate. Its cell is the wider one. The layer is crowded, in that its weakest molecule gains 0.8 eV less than a lone one in r²SCAN+rVV10. Any one molecule's loss can relieve that, so a fast loss may only thin the layer. ", "r²SCAN+rVV10": 0.89, "rev-vdW-DF2": 0.97, "optB88-vdW": 1.03}, {"member": "methylated amorphous SiO₂ (a model of SiOCH), with 2.8 Si–CH₃ and 1.4 OH per nm²", "note": "C₈H₁₈O₃P* + H₂ → OctPO₃H₂ + H*. In r²SCAN+rVV10 its products lie 0.35 eV above that top, which can matter more to its rate.", "r²SCAN+rVV10": 1.42, "rev-vdW-DF2": 1.36, "optB88-vdW": 1.44, "HSE06-D3(BJ)": 1.34, "ωB97M-V": 1.55}]}, {"quantity": "the fastest reaction's barrier from the bound molecule, in eV", "methods_and_checks": ["Each member is the first loss from one small, full layer, of a molecule from its better-held half (or of the nearest pairs, for a disulfide). A molecule's going back as it came is left out of the losses by heat. Which sorts were searched depends on what lies near those molecules, such as a proton of the face's, so a difference between members may be their packings' doing. A lower path, or another reaction altogether, may exist. Plane-wave PAW DFT on slabs in the DFT code. Learned potentials proposed the structures, r²SCAN+rVV10 converged them, and any other method is a single point on those. Energies have no zero-point terms. The fastest of the searched reactions is taken for each member, by transition-state theory at 250 °C and 10 Pa, so its sort can change along the series. No rate can exceed the gas's collisions with a site. A star marks what is bound to the surface, and an amorphous face is one small patch, whose sites may not be typical. A product can fall back until its by-product leaves, or until a further step uses it up, which is assumed to take a second. An H atom that splits off an arriving molecule on a metal is assumed not to return. This method's transition states missed our check against measurements: r²SCAN+rVV10 put 18 of 19, mostly of small molecules on silicon and metals, lower against the gas than experiments do, and was off by 0.38 eV on average (76% of their mean size, or 3.7 decades in a rate at 250 °C), and rev-vdW-DF2 by 0.30 eV (59%). A second check judged r²SCAN+rVV10's mean errors by pass marks that we fixed beforehand. Its measurements are mostly of small molecules, and its desorptions mostly of weakly bound ones, near 200 K. The 55 free-energy barriers to desorption from metals were 22% off, mostly too high, which passes, but is no better than guessing one value for all (rev-vdW-DF2 was 30% off, mostly too low, and misses). Without Au and Ag r²SCAN+rVV10's error is 32%, which would miss. The 31 on bare oxides and graphite were 18% off, which passes (rev-vdW-DF2 was 29% off, and misses). The 20 prefactors of desorption were 1.5 decades off, mostly too high, which only just passes, but is no better than guessing one value for all. The 16 free-energy barriers to a first reaction on metals were 26% off, mostly too low, which misses (rev-vdW-DF2 was 26% off, mostly too low, and misses). The 14 free-energy barriers to a layer's decomposition on metals were 51% off, mostly too high, which misses, and is no better than guessing one value for all (rev-vdW-DF2 was 50% off, and misses). The worst was four times too high, in a perfect layer that left its fragments no free site, and 3 more layers gave no value. The 10 chances that a precursor reacts at a collision were 4.2 decades off, too high in 8, which misses, and is no better than guessing one value for all (rev-vdW-DF2 was 4.0 decades off, too high in 8, and misses). About half of those references are our estimates from the dose that saturates a face, whereas the calculation is for its best site. The 12 chances that H₂ or CH₄ reacts at a collision with a metal were 1.6 decades off, too high in 12, which passes (rev-vdW-DF2 was 1.0 decades off, too high in 10, and passes). The 43 full layers' densities were 27% off, which misses. On metals the outcome was right for 42 of 43 molecules that react on heating, and 18 of 27 that leave whole, which misses. Another 5 of its slowest cases hadn't ended. No rate was checked for a precursor of Mo, Ru or Hf, on a native oxide, or for any precursor on a layer. These are calculated steps on ideal slabs, and no forecast of whether or where a film grows, even where the methods agree. A rule that we built on such steps called 22 of 50 published cases of selective deposition rightly (44%), where always saying “no selectivity” gets 25."], "members": [{"member": "amorphous SiO₂ with 4.1 OH per nm²", "note": "C₈H₁₈O₃P* + H₂ → OctPO₃H₂ + H*. In r²SCAN+rVV10 its products lie 1.05 eV above that top, which can matter more to its rate. The layer is crowded, in that its weakest molecule gains 0.4 eV less than a lone one in r²SCAN+rVV10. Any one molecule's loss can relieve that, so a fast loss may only thin the layer.", "r²SCAN+rVV10": 1.53, "rev-vdW-DF2": 1.34, "optB88-vdW": 1.46, "HSE06-D3(BJ)": 1.44, "ωB97M-V": 1.74}, {"member": "bare TiN(100)", "note": "C₈H₁₈O₃P* + H₂ → OctPO₃H₂ + H*. Its saddle is very loose, or another motion's. In r²SCAN+rVV10 its products lie 3.02 eV above that top, which can matter more to its rate. Its cell is the wider one.", "r²SCAN+rVV10": 1.65, "rev-vdW-DF2": 1.61, "optB88-vdW": 1.66}, {"member": "bare W(110)", "note": "C₈H₁₈O₃P* + H₂ → OctPO₃H₂ + H*. In r²SCAN+rVV10 its products lie 2.00 eV above that top, which can matter more to its rate. Its cell is the wider one. The layer is crowded, in that its weakest molecule gains 0.8 eV less than a lone one in r²SCAN+rVV10. Any one molecule's loss can relieve that, so a fast loss may only thin the layer. ", "r²SCAN+rVV10": 1.14, "rev-vdW-DF2": 1.07, "optB88-vdW": 1.05}, {"member": "methylated amorphous SiO₂ (a model of SiOCH), with 2.8 Si–CH₃ and 1.4 OH per nm²", "note": "C₈H₁₈O₃P* + H₂ → OctPO₃H₂ + H*. In r²SCAN+rVV10 its products lie 0.35 eV above that top, which can matter more to its rate.", "r²SCAN+rVV10": 1.52, "rev-vdW-DF2": 1.47, "optB88-vdW": 1.65, "HSE06-D3(BJ)": 1.5, "ωB97M-V": 1.71}]}, {"quantity": "the fastest reaction's effective free-energy barrier G at 250 °C and 10 Pa, in eV, such that its rate for a site is (kT/h) exp(−G/kT)", "methods_and_checks": ["Each member is the first loss from one small, full layer, of a molecule from its better-held half (or of the nearest pairs, for a disulfide). A molecule's going back as it came is left out of the losses by heat. Which sorts were searched depends on what lies near those molecules, such as a proton of the face's, so a difference between members may be their packings' doing. A lower path, or another reaction altogether, may exist. Plane-wave PAW DFT on slabs in the DFT code. Learned potentials proposed the structures, r²SCAN+rVV10 converged them, and any other method is a single point on those. Energies have no zero-point terms. The fastest of the searched reactions is taken for each member, by transition-state theory at 250 °C and 10 Pa, so its sort can change along the series. No rate can exceed the gas's collisions with a site. A star marks what is bound to the surface, and an amorphous face is one small patch, whose sites may not be typical. A product can fall back until its by-product leaves, or until a further step uses it up, which is assumed to take a second. An H atom that splits off an arriving molecule on a metal is assumed not to return. This method's transition states missed our check against measurements: r²SCAN+rVV10 put 18 of 19, mostly of small molecules on silicon and metals, lower against the gas than experiments do, and was off by 0.38 eV on average (76% of their mean size, or 3.7 decades in a rate at 250 °C), and rev-vdW-DF2 by 0.30 eV (59%). A second check judged r²SCAN+rVV10's mean errors by pass marks that we fixed beforehand. Its measurements are mostly of small molecules, and its desorptions mostly of weakly bound ones, near 200 K. The 55 free-energy barriers to desorption from metals were 22% off, mostly too high, which passes, but is no better than guessing one value for all (rev-vdW-DF2 was 30% off, mostly too low, and misses). Without Au and Ag r²SCAN+rVV10's error is 32%, which would miss. The 31 on bare oxides and graphite were 18% off, which passes (rev-vdW-DF2 was 29% off, and misses). The 20 prefactors of desorption were 1.5 decades off, mostly too high, which only just passes, but is no better than guessing one value for all. The 16 free-energy barriers to a first reaction on metals were 26% off, mostly too low, which misses (rev-vdW-DF2 was 26% off, mostly too low, and misses). The 14 free-energy barriers to a layer's decomposition on metals were 51% off, mostly too high, which misses, and is no better than guessing one value for all (rev-vdW-DF2 was 50% off, and misses). The worst was four times too high, in a perfect layer that left its fragments no free site, and 3 more layers gave no value. The 10 chances that a precursor reacts at a collision were 4.2 decades off, too high in 8, which misses, and is no better than guessing one value for all (rev-vdW-DF2 was 4.0 decades off, too high in 8, and misses). About half of those references are our estimates from the dose that saturates a face, whereas the calculation is for its best site. The 12 chances that H₂ or CH₄ reacts at a collision with a metal were 1.6 decades off, too high in 12, which passes (rev-vdW-DF2 was 1.0 decades off, too high in 10, and passes). The 43 full layers' densities were 27% off, which misses. On metals the outcome was right for 42 of 43 molecules that react on heating, and 18 of 27 that leave whole, which misses. Another 5 of its slowest cases hadn't ended. No rate was checked for a precursor of Mo, Ru or Hf, on a native oxide, or for any precursor on a layer. These are calculated steps on ideal slabs, and no forecast of whether or where a film grows, even where the methods agree. A rule that we built on such steps called 22 of 50 published cases of selective deposition rightly (44%), where always saying “no selectivity” gets 25."], "members": [{"member": "amorphous SiO₂ with 4.1 OH per nm²", "note": "C₈H₁₈O₃P* + H₂ → OctPO₃H₂ + H*. In r²SCAN+rVV10 its products lie 1.05 eV above that top, which can matter more to its rate. In r²SCAN+rVV10 that rate is 10^-12.0 s⁻¹. The layer is crowded, in that its weakest molecule gains 0.4 eV less than a lone one in r²SCAN+rVV10. Any one molecule's loss can relieve that, so a fast loss may only thin the layer.", "r²SCAN+rVV10": 2.6, "rev-vdW-DF2": 2.27, "optB88-vdW": 2.67, "HSE06-D3(BJ)": 2.39, "ωB97M-V": 2.72}, {"member": "amorphous Si₃N₄ with 4.3 NH₂ and 4.3 NH per nm²", "note": "C₈H₁₈O₃P* + H₂ → OctPO₃H₂ + H*. In r²SCAN+rVV10 its products lie 0.64 eV above that top, which can matter more to its rate. In r²SCAN+rVV10 that rate is 10^-22.7 s⁻¹. The layer is crowded, in that its weakest molecule gains 0.5 eV less than a lone one in r²SCAN+rVV10. Any one molecule's loss can relieve that, so a fast loss may only thin the layer.", "r²SCAN+rVV10": 3.71, "rev-vdW-DF2": 3.56, "optB88-vdW": 3.94, "HSE06-D3(BJ)": 3.72, "ωB97M-V": 3.83}, {"member": "bare Cu(111)", "note": "C₈H₁₈O₃P* + H₂ → OctPO₃H₂ + H*. In r²SCAN+rVV10 its products lie 0.75 eV above that top, which can matter more to its rate. In r²SCAN+rVV10 that rate is 10^-6.2 s⁻¹. Its cell is the wider one. The layer is crowded, in that its weakest molecule gains 0.4 eV less than a lone one in r²SCAN+rVV10. Any one molecule's loss can relieve that, so a fast loss may only thin the layer. ", "r²SCAN+rVV10": 2.0, "rev-vdW-DF2": 2.06, "optB88-vdW": 2.14}, {"member": "bare Mo(110)", "note": "C₈H₁₈O₃P* + H₂ → OctPO₃H₂ + H*. In r²SCAN+rVV10 its products lie 0.59 eV above that top, which can matter more to its rate. In r²SCAN+rVV10 that rate is 10^-8.5 s⁻¹. Its cell is the wider one. The layer is crowded, in that its weakest molecule gains 1.6 eV less than a lone one in r²SCAN+rVV10. Any one molecule's loss can relieve that, so a fast loss may only thin the layer. ", "r²SCAN+rVV10": 2.24, "rev-vdW-DF2": 2.31, "optB88-vdW": 2.4}, {"member": "bare TiN(100)", "note": "C₈H₁₈O₃P* + H₂ → OctPO₃H₂ + H*. Its saddle is very loose, or another motion's. In r²SCAN+rVV10 its products lie 3.02 eV above that top, which can matter more to its rate. In r²SCAN+rVV10 that rate is 10^-30.4 s⁻¹. Its cell is the wider one.", "r²SCAN+rVV10": 4.51, "rev-vdW-DF2": 4.2, "optB88-vdW": 4.9}, {"member": "bare W(110)", "note": "C₈H₁₈O₃P* + H₂ → OctPO₃H₂ + H*. In r²SCAN+rVV10 its products lie 2.00 eV above that top, which can matter more to its rate. In r²SCAN+rVV10 that rate is 10^-14.8 s⁻¹. Its cell is the wider one. The layer is crowded, in that its weakest molecule gains 0.8 eV less than a lone one in r²SCAN+rVV10. Any one molecule's loss can relieve that, so a fast loss may only thin the layer. ", "r²SCAN+rVV10": 2.89, "rev-vdW-DF2": 2.56, "optB88-vdW": 3.17}, {"member": "methylated amorphous SiO₂ (a model of SiOCH), with 2.8 Si–CH₃ and 1.4 OH per nm²", "note": "C₈H₁₈O₃P* + H₂ → OctPO₃H₂ + H*. In r²SCAN+rVV10 its products lie 0.35 eV above that top, which can matter more to its rate. In r²SCAN+rVV10 that rate is 10^-11.5 s⁻¹.", "r²SCAN+rVV10": 2.54, "rev-vdW-DF2": 2.49, "optB88-vdW": 2.57, "HSE06-D3(BJ)": 2.46, "ωB97M-V": 2.68}]}]}